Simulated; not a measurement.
{"formula": "BaNi", "space_group": "R-3m", "property": "magnetic ground state among collinear orders", "method": {"name": "r²SCAN+rVV10", "program": "dft", "known_error": "On metals of V to Ni other than oxides and halides in our tests, it told rightly whether a magnet has a net moment or is an antiferromagnet in 82 of 96, made strong magnets' net moments 14% too large on average, and gave moments to 13 of 22 that have no magnetic order. Its competing phases and elements may have used any of our builds. Put on one zero, their energies agreed within 0.13 meV per atom in nine of ten, but about one magnetic run in fifty ended in another state."}, "notes": ["The moments are spins alone, and a site's is that within a sphere whose radius is about 0.4 of its atom's shortest bond.", "Plain r²SCAN's moments in the antiferromagnetic metals that we tested were about right where the measured ones are large, but 1 to 2 μB too high where those are about 2 μB or less. Plain r²SCAN also gives moments, small or large, to many metals that have no magnetic order."], "caution": "Some of these results are doubtful; see the notes after them.", "values": {"magnetic_order": "antiferromagnetic", "kind_of_order_is_decided_in_this_method": false, "net_moment_μB_per_formula_unit": 0.0, "site_moments_μB": {"Ni": [0.34, -0.34]}, "list_of_orders": [{"order": "the ground state's order (spins opposed in all of the Ni–Ni pairs at 8.42 Å)", "energy_meV_per_magnetic_atom": -1.6}, {"order": "parallel spins", "energy_meV_per_magnetic_atom": 0}, {"order": "no moments", "energy_meV_per_magnetic_atom": 9.7}]}, "structure": {"cell": {"a": 4.182, "c": 25.292}, "sites": [["Ba", "6c", 0, 0, 0.0816], ["Ni", "6c", 0, 0, 0.3332]], "relaxed_in": "r²SCAN+rVV10", "starting_structure": "a calculated one from the Alexandria database"}, "ground_state": {"method": "r²SCAN+rVV10", "program": "dft", "energy_above_hull_meV_per_atom": 39}, "notes_on_the_results": {"notes": ["By their coarse meshes of k-points, the list's energies can be several meV off.", "The magnetic order is undecided, since the lowest states are too close to rank with confidence. The values are for one of them. Spins are parallel out to 8.36 Å, and opposed in all of the Ni–Ni pairs at 8.44 Å and in none at 8.70 Å. The spins form alternating (001) layers, 8.4 Å apart. DFT often gives a metal weak moments that the real one lacks, so this one's may not be real.", "This is the lowest state found from ten collinear starts. The list's distances and energies, per Ni, are from rougher runs with fewer k-points, on the structure relaxed from parallel spins. With the two compared states relaxed and with the full k-points, this state lies 1.2 meV per Ni below parallel spins."]}}